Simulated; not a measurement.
{"formula": "Y2Sc4S9", "space_group": "P-3c1", "property": "relaxed structure and formation energy", "method": {"name": "r²SCAN", "program": "dft", "known_error": "On compounds other than oxides and halides in our tests, it missed measured formation enthalpies by 0.06 eV per atom and volumes by 1.6% on average. Its competing phases and elements may have used any of our builds. Put on one zero, their energies agreed within 0.13 meV per atom in nine of ten, but about one magnetic run in fifty ended in another state."}, "notes": ["A learned potential took the relaxation's first steps, and DFT finished it. No distortion of lower symmetry was looked for, except any that an order of spins or orbitals brings, so the crystal may be unstable against one.", "The hull is built from a list of measured and predicted phases of these elements, in the same method. Most of those were relaxed by a learned potential and then loosely by DFT, which in a few left the potential's cell as it was.", "In our tests the cohesive energies of 22 transition metals missed by 0.4 eV per atom on average, and a compound carries its elements' errors in proportion.", "A label such as Sc1 counts that element's sites, in the structure's order.", "The formation energy is relative to hcp Y (ferromagnetic in r²SCAN, unlike the real metal; the moments lower that metal by about 40 meV per Y atom), hcp Sc (ferromagnetic in r²SCAN, unlike the real metal; the moments lower that metal by about 40 meV per Sc atom) and orthorhombic S₈.", "Our list of phases has no other structure of this formula, so none was compared.", "The gap in r²SCAN is typically 20 to 30% too narrow, by our tests."], "values": {"formation_energy_eV_per_atom": -2.225, "energy_above_hull_meV_per_atom": 52, "cohesive_energy_eV_per_atom": 5.62, "band_gap_eV": 2.18, "gap_is_direct": false, "least_direct_gap_eV": 2.34, "density_g_per_cm3": 3.17, "volume_Å3_per_atom": 22.54, "magnetic_order": "none", "dimensions_of_bonding": 3, "is_polar": false, "nearest_neighbours_Å": {"Sc–S": 2.57, "Y–S": 2.69}, "neighbours": {"Y": "6 S (3 at 2.69 and 3 at 2.78 Å) [YS₆ octahedron, angles 82 to 102°]", "Sc1": "6 S (3 at 2.57 and 3 at 2.61 Å) [ScS₆ octahedron, angles 82 to 98°]", "Sc2": "6 S (3 at 2.57 and 3 at 2.65 Å) [ScS₆ octahedron, angles 81 to 99°]", "S1": "2 Sc at 2.57 Å and 2 Y at 2.78 Å", "S2": "3 Sc (1 at 2.57, 1 at 2.61 and 1 at 2.65 Å) and 1 Y at 2.69 Å"}, "shortest_distances_of_other_pairs_Å": {"Sc–Sc": 3.45, "Y–Y": 3.64, "Y–Sc": 3.86}, "lowest_mixture_of_other_formulas": [{"formula": "YSc3S6", "space_group": "C2/m", "share_of_atoms": 0.889, "formation_energy_eV_per_atom": -2.26, "structure_is_from": "our own calculations"}, {"formula": "Y2S3", "space_group": "Ia-3", "share_of_atoms": 0.111, "formation_energy_eV_per_atom": -2.408, "structure_is_by_analogy": true}], "energy_above_that_mixture_meV_per_atom": 52}, "structure": {"cell": {"a": 6.603, "c": 17.906}, "sites": [["Y", "4c", 0, 0, 0.1485], ["Sc", "4d", "1/3", "2/3", 0.0118], ["Sc", "4d", "1/3", "2/3", 0.3191], ["S", "6f", 0.318, 0, 0.25], ["S", "12g", 0.0241, 0.3773, 0.9172]], "relaxed_in": "r²SCAN", "before_relaxation": {"source": "a calculated one from the Alexandria database", "space_group": "P-3c1", "cell": {"a": 6.621, "c": 17.944}, "sites": [["Y", "4c", 0, 0, 0.1485], ["Sc", "4d", "1/3", "2/3", 0.0114], ["Sc", "4d", "1/3", "2/3", 0.3193], ["S", "6f", 0.3179, 0, 0.25], ["S", "12g", 0.0237, 0.3779, 0.917]]}}, "notes_on_the_results": {"notes": ["Through its 6 S, Y shares a face with 1 Y, edges with 3 Sc, and corners with 9 Sc. Through its 6 S, Sc1 shares a face with 1 Sc, edges with 3 Sc, and corners with 6 Y and 3 Sc (Sc–S–Sc 138°). Through its 6 S, Sc2 shares a face with 1 Sc, edges with 3 Y, and corners with 3 Y and 6 Sc (Sc–S–Sc 124 to 138°).", "The Y₂S₃ in the mixture lies 9 meV per atom below a measured form, which is in space group P2_1/m (COD 4030479).", "No moments survive from a start with parallel spins.", "The band gap is indirect, from Γ to a point near k = (0.31, 0.31, 0). The least direct gap lies at Γ. Here k is in the reciprocal axes of the conventional cell."]}, "run_times": {"relaxation_and_ground_state": ["The learned potential PET-MAD, first guess at the structure, which DFT may not use (30 atoms): 10 s on 4 vCPUs (Intel Xeon).", "r²SCAN single point, 2 runs (30 atoms): 8 s (72 k-points) and 10 s (36 k-points, spin-polarised) on 16 vCPUs (AMD EPYC).", "r²SCAN relaxation (30 atoms, 36 k-points, 4 steps): 8 s on 16 vCPUs (AMD EPYC).", "r²SCAN single point with band energies, 2 runs (30 atoms, 36 k-points): 9 s (bands at 7 k-points) and 15 s (bands at 34 k-points) on 16 vCPUs (AMD EPYC).", "Together these used 14 vCPU-minutes."]}}